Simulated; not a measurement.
{"formula": "RbCaTiBr6", "space_group": "C2/c", "property": "band gap", "method": {"name": "HSE06, without phonons or spin–orbit coupling", "program": "dft", "known_error": "In our tests on 44 magnetic insulators of 3d metals, HSE06 missed the measured gap, mostly an edge of absorption, by 0.7 eV on average, and was usually too wide."}, "notes": ["Excitations within a partly filled d shell can absorb light far below this gap.", "Coordinates of k are in the reciprocal axes of the conventional cell.", "The remaining notes are on the crystal's structure and ground state.", "r²SCAN+U+rVV10 can choose the wrong magnetic order, or give one to a crystal that really has none.", "A U can give moments to a compound with one d electron that really has none, as it does the metal SrVO₃, and VO₂, whose ions really pair.", "With a U, an order of the d orbitals can distort a crystal far more than it really does."], "caution": "The crystal's structure or ground state is in some doubt; see the notes after the results.", "values": {"band_gap_eV": 2.68, "gap_type": "direct", "valence_top_at": "zone-boundary point k = (0, 1, 0)", "conduction_bottom_at": "zone-boundary point k = (0, 1, 0)", "least_direct_gap_eV": 2.68, "sizes_of_the_largest_moments_within_atomic_spheres_μB": {"Ti": 0.88}}, "structure": {"cell": {"a": 7.171, "b": 12.302, "c": 14.467, "beta": 90.43}, "sites": [["Rb", "4a", 0, 0, 0], ["Ca", "4e", 0, 0.3324, 0.25], ["Ti", "4e", 0, 0.6681, 0.25], ["Br", "8f", 0.1311, 0.4859, 0.8566], ["Br", "8f", 0.165, 0.1928, 0.8571], ["Br", "8f", 0.2058, 0.1766, 0.3565]], "relaxed_in": "r²SCAN+U+rVV10 (U = 1.4 eV on Ti)", "starting_structure": "a calculated one from the Alexandria database"}, "ground_state": {"method": "r²SCAN+U+rVV10", "program": "dft", "energy_above_hull_meV_per_atom": 35, "band_gap_eV": 1.74, "magnetic_order": "ferromagnetic", "kind_of_order_is_decided_in_this_method": false}, "notes_on_the_results": {"notes": ["Both edges belong to the majority spin.", "The remaining notes are on the crystal's structure and ground state.", "The crystal's relaxation began in space group P-31c with 18 atoms in the primitive cell, and didn't keep that symmetry.", "The magnetic order is undecided, since the lowest states are too close to rank with confidence. The spins lie 7.1 Å or more apart and hardly couple, so they would be paramagnetic at all but the lowest temperatures."]}, "run_times": {"this_property": ["HSE06 single point with band energies (18 atoms, 12 k-points, bands at 3 k-points, spin-polarised): 25 s on 16 vCPUs (AMD EPYC)."]}}